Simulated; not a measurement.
{"formula": "Lu2O3", "space_group": "Ia-3", "property": "relaxed structure and ground state", "method": {"name": "SCAN", "program": "VASP 6.6.1", "in_general": "The crystal is relaxed with density functional theory in VASP, a plane-wave PAW code, using SCAN, a meta-GGA functional, with spin. DFT starts from a learned potential's guess (PET-MAD or PET-OMat) where that lies near the starting structure, and from the starting structure too where the guess goes far. A few collinear magnetic orders are tried wherever a moment survives, and the relaxation keeps the starting symmetry unless such an order lowers it. All this is at 0 K, for perfectly ordered crystals, without zero-point energy, spin–orbit coupling, a Hubbard U or long-range dispersion forces. VASP gives the energies, forces and stresses, and our own optimiser moves the atoms and the cell, with the stress corrected for the finite cutoff."}, "values": {"volume_Å3_per_atom": 13.84, "density_g_per_cm3": 9.55, "formation_energy_eV_per_atom": -3.844, "band_gap_eV": 4.02, "least_direct_gap_eV": 4.02, "magnetic_order": "none"}, "structure": {"cell": {"a": 10.345}, "sites": [["Lu", "8a", 0, 0, 0], ["Lu", "24d", 0.283, 0, 0.25], ["O", "48e", 0.0975, 0.142, 0.6297]], "relaxed_in": "SCAN", "starting_structure": "a published one from the Crystallography Open Database, whose coordinates are uncertain", "before_relaxation": {"space_group": "Ia-3", "cell": {"a": 10.396}, "sites": [["Lu", "8a", 0, 0, 0], ["Lu", "24d", 0.28, 0, 0.25], ["O", "48e", 0.105, 0.135, 0.63]]}}, "measured": ["Measured at an unlisted temperature: a = 10.396 Å (Bommer, Zeitschrift für anorganische und allgemeine Chemie 241, 273, 1939; COD 1537844). Cells that old were often given in kX units, and so may be 0.2% too short. The relaxed volume is 1.5% smaller. Only the cell is compared, since that entry's coordinates are uncertain."], "notes_on_the_results": {"notes": ["Relaxed Lu₂O₃: space group Ia-3, 40 atoms in the primitive cell, 13.84 Å³ per atom, 9.55 g/cm³", "Neighbours: Lu1 has 6 O at 2.23 Å [LuO₆ octahedron, angles 80 to 100°]. Lu2 has 6 O (2 at 2.19, 2 at 2.21 and 2 at 2.29 Å). O has 4 Lu at 2.19 to 2.29 Å. The shortest Lu–Lu distance is 3.42 Å.", "Formation energy: −3.844 eV per atom, from hcp Lu (space group P6_3/mmc, ferromagnetic in SCAN, unlike the real metal) and O₂ molecules.", "Magnetism: no moments survive from a start with parallel spins.", "Band gap (SCAN): 4.02 eV, direct, at Γ."]}, "run_times": {"this_calculation": ["The learned potential PET-MAD, first guess at the structure, which DFT may not use (40 atoms): 10 s on 4 vCPUs (Intel Xeon).", "VASP, SCAN single point, 2 runs (40 atoms): 12 min (2×2×2 k-mesh, spin-polarised, light settings) and 15 min (32 k-points) on 16 vCPUs (AMD EPYC).", "The learned potential PET-OMat, finite-difference Hessian to precondition DFT's relaxation (40 atoms): 9 s on 4 vCPUs (Intel Xeon).", "VASP, SCAN relaxation (40 atoms, 2×2×2 k-mesh, 9 steps): 83 min on 16 vCPUs (AMD EPYC).", "VASP, SCAN single point with band energies (40 atoms, 3×3×3 k-mesh, bands at 27 k-points): 50 min on 16 vCPUs (AMD EPYC).", "Together these used 43 vCPU-hours."]}}